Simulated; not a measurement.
{"formula": "Cs2ZnCl4", "space_group": "Pnma", "property": "dielectric response", "method": {"name": "r²SCAN perturbation theory for the field, and r²SCAN+rVV10 finite displacements for the vibrations, at 0 K", "program": "dft", "known_error": "In our tests against measurements, in r²SCAN, electronic permittivities of main-group and closed-shell compounds were typically 4% too high (65 crystals), and static ones under 20 were 4% off (85, mostly measured at room temperature)."}, "notes": ["The indices and the reflectance, at normal incidence, hold well below the gap and above the vibrations, and the polarisability is by Clausius and Mossotti's relation. A single permittivity is a mean over directions, and the single index and the reflectance follow from the mean electronic permittivity. The principal indices are listed lowest first, and the birefringence is their spread.", "Tensors have x along a and y in the plane of a and b, and a Born tensor is that of the atom at its site's listed position, with a row for each direction of the field. An element's sites are numbered in the structure's order.", "The listed frequencies are harmonic, at Γ and transverse, with each degenerate set given once. Stability away from Γ wasn't calculated.", "The remaining notes are on the crystal's structure and ground state.", "The gap of a halide in r²SCAN+rVV10 is typically 25 to 35% too narrow, by our tests."], "caution": "The crystal's structure or ground state is in some doubt; see the notes after the results.", "values": {"static_permittivity": 6.75, "electronic_permittivity": 2.64, "ionic_permittivity": 4.12, "refractive_index": 1.62, "principal_refractive_indices": [1.619, 1.621, 1.633], "birefringence": 0.014, "reflectance_below_the_gap": 0.057, "electronic_polarisability_Å3_per_formula_unit": 18.9, "static_permittivity_tensor": [[5.6, 0, 0], [0, 7.05, 0], [0, 0, 7.61]], "electronic_permittivity_tensor": [[2.67, 0, 0], [0, 2.63, 0], [0, 0, 2.62]], "born_charges_e": [{"site": "Cs1", "mean": 1.32, "tensor": [[1.37, 0, 0.01], [0, 1.27, 0], [0.01, 0, 1.31]]}, {"site": "Cs2", "mean": 1.31, "tensor": [[1.37, 0, 0], [0, 1.3, 0], [0.01, 0, 1.26]]}, {"site": "Zn", "mean": 1.81, "tensor": [[1.85, 0, 0.05], [0, 1.82, 0], [0.07, 0, 1.77]]}, {"site": "Cl1", "mean": -1.11, "tensor": [[-0.94, 0, -0.17], [0, -0.92, 0], [-0.19, 0, -1.48]]}, {"site": "Cl2", "mean": -1.1, "tensor": [[-1.53, 0, -0.03], [0, -0.86, 0], [-0.02, 0, -0.92]]}, {"site": "Cl3", "mean": -1.11, "tensor": [[-1.05, -0.14, 0.12], [-0.17, -1.3, 0.25], [0.09, 0.24, -0.98]]}], "infrared_active_frequencies_cm-1": [29, 32, 32, 39, 51, 52, 58, 68, 69, 71, 75, 82, 83, 83, 91, 93, 113, 116, 120, 125, 128, 136, 141, 144, 282, 284, 296, 296, 302, 306, 312], "permittivity_that_each_adds": [0.44, 0.14, 0.48, 0.4, 0.0, 0.02, 0.15, 0.62, 0.29, 0.05, 0.07, 0.04, 0.08, 0.01, 0.14, 0.17, 0.01, 0.02, 0.07, 0.12, 0.21, 0.09, 0.19, 0.0, 0.06, 0.02, 0.1, 0.08, 0.05, 0.0, 0.0], "other_optical_frequencies_cm-1": [23, 25, 28, 30, 31, 35, 39, 42, 42, 43, 49, 49, 49, 52, 53, 53, 61, 62, 63, 64, 74, 75, 77, 79, 80, 84, 84, 87, 94, 111, 115, 119, 121, 122, 128, 130, 130, 131, 131, 144, 149, 279, 283, 292, 295, 296, 296, 296, 306, 309], "highest_polar_longitudinal_frequency_cm-1": 314}, "measured": ["Measured: refractive index 1.59 (at 589 nm, middle principal value).", "Measured: refractive index 1.589 (at 589 nm, least principal value)."], "structure": {"cell": {"a": 9.736, "b": 7.266, "c": 12.682}, "sites": [["Cs", "4c", 0.0255, 0.25, 0.1695], ["Cs", "4c", 0.3592, 0.25, 0.8978], ["Zn", "4c", 0.2613, 0.25, 0.5793], ["Cl", "4c", 0.1891, 0.25, 0.41], ["Cl", "4c", 0.4914, 0.25, 0.6046], ["Cl", "8d", 0.1699, -0.0028, 0.6544]], "relaxed_in": "r²SCAN+rVV10", "starting_structure": "a calculated one from the Materials Project"}, "ground_state": {"method": "r²SCAN+rVV10", "program": "dft", "energy_above_hull_meV_per_atom": 0, "magnetic_order": "none"}, "notes_on_the_results": {"notes": ["Of the 4.12 that the ions add to the mean permittivity, 0.62 comes from the vibration at 68 cm⁻¹ (kinetic energy 57% Cl, 32% Cs and 11% Zn), 0.48 from that at 32 cm⁻¹ (76% Cl and 21% Cs) and 0.44 from that at 29 cm⁻¹ (64% Cs, 25% Cl and 11% Zn). The polar vibrations' mean frequency, weighted by what each adds and taken over inverse squares, is 48 cm⁻¹.", "The lowest optical vibration's kinetic energy is 66% Cs and 27% Cl, and the highest one's 71% Cl and 29% Zn.", "The structure's symmetry forbids piezoelectricity.", "The remaining notes are on the crystal's structure and ground state.", "Learned potentials relaxed some other structures of this formula and put them higher, and DFT didn't calculate them, so one may still be lower."]}, "run_times": {"this_property": ["r²SCAN+rVV10 finite-difference Γ-point phonons with their ground state (28 atoms, 12 k-points): 2.9 min on 16 vCPUs (AMD EPYC).", "r²SCAN DFPT permittivity and Born charges with their ground state (28 atoms, 12 k-points, further k-points of its own for the field's response): 32 s on 16 vCPUs (AMD EPYC).", "Together these used 55 vCPU-minutes."]}}